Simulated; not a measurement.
{"formula": "Ti4VFe5", "space_group": "P4/mmm", "property": "magnetic ground state among collinear orders", "method": {"name": "r²SCAN", "program": "dft", "known_error": "On metals of V to Ni other than oxides and halides in our tests, it told rightly whether a magnet has a net moment or is an antiferromagnet in 82 of 96, made strong magnets' net moments 14% too large on average, and gave moments to 13 of 22 that have no magnetic order. Its competing phases and elements may have used any of our builds. Put on one zero, their energies agreed within 0.13 meV per atom in nine of ten, but about one magnetic run in fifty ended in another state."}, "notes": ["The moments are spins alone, and a site's is that within a sphere whose radius is about 0.4 of its atom's shortest bond.", "A label such as Ti1 counts that element's sites, in the structure's order.", "The polarisation is averaged over about 0.1 eV.", "Moments that are too large can reverse the polarisation's sign, as they do in iron.", "r²SCAN puts the magnetic metals Cr, Fe and Co too low in energy beside many of their compounds, so one that has been made can seem unstable, most of all where that element is among its competing phases.", "In our tests r²SCAN made most magnetic metals' net moments too large, a few by over half. A weak moment can be several times too large, and even a large one may not be real."], "caution": "Some of these results are doubtful; see the notes after them.", "values": {"magnetic_order": "ferrimagnetic", "kind_of_order_is_decided_in_this_method": true, "net_moment_μB_per_formula_unit": 2.73, "magnetisation_T": 0.24, "site_moments_μB": {"Ti1": -0.84, "Ti2": -0.83, "V": -1.53, "Fe1": 1.76, "Fe2": 2.27, "Fe3": 1.82}, "spin_polarisation_at_fermi_level_percent": 3, "list_of_orders": [{"order": "the ground state's order (spins opposed in all of the Fe2–V pairs at 2.54 Å, none of the Fe2–Fe2 pairs at 2.84 Å and none of the Fe1–Fe1 pairs at 2.98 Å)", "energy_meV_per_magnetic_atom": 0}, {"order": "spins opposed in none of the Fe2–Fe2 pairs at 2.84 Å and all of the Fe1–Fe1 pairs at 2.98 Å (no moment on Ti, no moment on V and 0.5 to 1.3 μB on Fe)", "energy_meV_per_magnetic_atom": 97}, {"order": "spins opposed in all of the Fe2–Fe2 pairs at 2.84 Å and all of the Fe1–Fe1 pairs at 2.98 Å (no moment on Ti, no moment on V and 0.4 to 1.3 μB on Fe)", "energy_meV_per_magnetic_atom": 108}]}, "structure": {"cell": {"a": 2.982, "c": 14.974}, "sites": [["Ti", "2g", 0, 0, 0.2], ["Ti", "2g", 0, 0, 0.3999], ["V", "1a", 0, 0, 0], ["Fe", "1d", 0.5, 0.5, 0.5], ["Fe", "2h", 0.5, 0.5, 0.0948], ["Fe", "2h", 0.5, 0.5, 0.2985]], "relaxed_in": "r²SCAN", "starting_structure": "a calculated one from the Alexandria database"}, "ground_state": {"method": "r²SCAN", "program": "dft", "energy_above_hull_meV_per_atom": 20}, "notes_on_the_results": {"notes": ["By their coarse meshes of k-points, the list's energies can be several meV off.", "Spins are opposed in all of the Fe2–V pairs at 2.54 Å and in none of the Fe2–Fe2 pairs at 2.84 Å.", "This is the lowest state found from 93 collinear starts. The list's distances and energies, per V or Fe atom, are from rougher runs with fewer k-points, on the structure relaxed from parallel spins. Some spins of a parallel start turned over by themselves, so there is no relaxed parallel state to compare with. The list leaves out the state without moments, which lies at +127."]}}